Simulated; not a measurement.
{"step": "WCl5* + Al* → WCl4* + AlCl*", "face": "W(110)", "about": "Part of a network of reactions for the thermal atomic layer deposition of W on itself. The slab was cut from the crystal at rev-vdW-DF2's lattice (a = 3.172 Å), and is 6.7 Å thick, with its lowest 50% of atoms held. In rev-vdW-DF2's tests of this slab with Cl, CO and an adatom, a finer k-mesh than the energies' moved an energy of adsorption by up to 0.04 eV (2.1%), a wider cell (where the site was the same) by 0.010 eV (0.5%), and more held layers by 0.02 eV (0.8%), where the percentages are of those energies' mean size.", "method": "Plane-wave PAW DFT in our DFT code. rev-vdW-DF2 made the structures and vibrations, from starts that learned potentials proposed, and r²SCAN+rVV10, optB88-vdW and RPBE are single points on those structures. optB88-vdW is close kin to rev-vdW-DF2, so their agreement shows little, and RPBE has no dispersion, so it binds large fragments too weakly. A star marks what is adsorbed. Each fragment is alone in its cell on a clean face, where a film that grows is crowded and rough. Energies are electronic, with no zero-point energy unless they say so. The slab is W64, with its lowest 32 atoms held, in a cell of 1.14 nm² by 25 Å, with a dipole correction. Its k-mesh is 3×3 for structures and 3×3 for energies, which are extrapolated from a Gaussian smearing of 0.2 eV. Each energy had a search for lower electronic states. rev-vdW-DF2's also tested for a magnet, and the other methods have spin only where it found one. Wavenumbers are with the slab held still, so by the reduced mass the stretch of a bond to one of its atoms is too low, by up to about half where that atom is much the lighter. Reactants and products are each at their lowest found, and apart, from runs that aren't among those timed here. For a metal complex that any cycle doses, a whole silane, H2, O2, O3 and N2O, that is only among the forms in which it lands from the gas. Atoms count as bonded within 1.22 times the sum of their covalent radii plus 0.1 Å, and hollows of different stacking aren't told apart.", "search": "The learned potential PET-MAD began 36 scans and 80 guesses with the bonds half made, and refined the lowest, which it also tried at 24 other places. Another learned potential climbed from 32 copies of the lowest tops. DFT tried 1 of the lowest paths, and a lower one may exist. Moves between sites and conformers are taken to be faster than the step. One calculator jumped between all these structures, which is the likely cause of any warning on its trajectory's energy.", "known_errors": ["Against 15 barriers of small molecules on Ru, Rh, Ir and NiAl, derived from measurements (three are those of functionals that match molecular beams, one of them RPBE), the mean absolute error was 0.41 eV (46% of the mean size) in rev-vdW-DF2, 0.50 (55%) in r²SCAN+rVV10, 0.35 (39%) in optB88-vdW and 0.16 (18%) in RPBE. On average rev-vdW-DF2 put the 7 from the gas 0.56 eV (77%) too low, the 5 splittings on the surface 0.29 eV (31%) too low and the 3 recombinations 0.28 eV (22%) too high. In rev-vdW-DF2, 29 differences between them of over 0.2 eV (0.87 on average) were 58% off, and 86% had the right sign. So rev-vdW-DF2 missed our pass mark (0.2 eV and 25%, with differences under 50% off and 85% right in sign). RPBE met it. Trends between faces are barely tested. No measured case had a halogen, a precursor or a large ligand, or was on Mo or a silicide.", "In all 26 whole reactions that were checked against tabulated enthalpies (of metal halides, carbonyls and RuO₄), all four methods put the way from the gaseous precursor to the film too far uphill, by a mean 1.6 to 1.9 eV a molecule (47% to 57% of the mean size). Their spread doesn't show this error, and how it's shared among the steps is unknown.", "A random 162 steps were searched again on PET-MAD alone, about three times as hard and from another seed. In rev-vdW-DF2 its top was over 0.1 eV lower (about 14% of a typical barrier) in 24, and that much higher in 11. Only 10 of the lower ones were converged saddles that lead to the products, and those were at most 0.5 eV lower.", "As a test of the program alone, VASP made r²SCAN+rVV10 single points on the same structures for 1099 steps of smaller fragments without spin. Its barriers differed from our DFT code's by a mean 0.004 eV (0.6% of their mean size), and by at most 0.03."], "outcome": "On the lowest proposed path DFT couldn't converge this step's saddle, so the barrier is only an estimate, which may be too high or too low. The top is no stationary point: DFT relaxed it with its reacting coordinates held where PET-MAD's path was highest, and with springs on any other bond within the adsorbate that was about to part. ", "reaction_energy_eV": {"rev-vdW-DF2": -0.71, "r²SCAN+rVV10": -0.76, "optB88-vdW": -0.76, "RPBE": -0.99, "range": "0.28 eV, 35% of their mean size (0.05 eV without RPBE)", "signs": "agree"}, "in_rev-vdW-DF2": {"apart": {"WCl5*": "W to 4 W; Cl to 1 W (×2); Cl to 2 W (×2)", "Al*": "Al to 4 W", "AlCl*": "Al to 4 W", "WCl4*": "W to 4 W; Cl to 1 W (×3); Cl to 2 W"}, "at_the_top": {"bonds_to_the_slab_Å": {"W1–W(s)": [2.63, 2.84, 2.95, 3.15], "Cl2–W(s)": [2.47, 2.54], "Cl3–W(s)": [2.46], "Cl4–W(s)": [2.48], "Cl5–W(s)": [2.48], "Al7–W(s)": [2.56, 2.66, 2.87, 3.09]}, "own_bonds_Å": {"W1–Cl3": 2.45, "W1–Cl4": 2.4, "W1–Cl5": 2.45, "W1–Cl6": 2.31}, "bader_charge_e": -0.97, "bader_charges_e": {"W1": 1.1, "Cl2": -0.59, "Cl3": -0.54, "Cl4": -0.54, "Cl5": -0.55, "Cl6": -0.51, "Al7": 0.66}, "work_function_eV": {"clean": 5.02, "with_it": 4.99}, "d_band_centre_of_the_bonded_atoms_when_clean_eV": 0.0, "largest_move_of_a_slab_atom_Å": 0.15, "wavenumbers_cm-1": "93i 35 51 67 84 90 109 130 136 138 147 198 202 216 220 263 268 270 273 282 341", "structure_Å": "W1 0.00 0.00 2.24; Cl2 2.91 2.17 2.05; Cl3 -2.14 1.15 2.56; Cl4 -1.23 -2.05 2.47; Cl5 1.97 -1.40 2.61; Cl6 0.64 1.20 4.11; Al7 3.66 5.13 2.00; W(s) -1.77 1.06 0.13; W(s) -0.92 -1.57 0.05; W(s) 0.93 1.10 0.05; W(s) 1.84 -1.47 0.14; W(s) 3.77 1.07 0.01; W(s) 2.73 3.65 0.00; W(s) 5.56 3.71 0.02; W(s) 4.64 6.28 -0.06; W(s) 1.87 6.24 0.07"}}, "run_times": ["a search for a fragment's poses with the learned potential PET-MAD (70 atoms): 899 s on 16 vCPUs (AMD EPYC).", "a search for a step's saddles with the learned potential PET-MAD (71 atoms): 3,174 s on 16 vCPUs (Intel Xeon).", "rev-vdW-DF2 search for a saddle and its ends in our DFT code, with the learned potential PET-MAD choosing the steps (71 atoms): 861 s on 16 vCPUs (AMD EPYC).", "rev-vdW-DF2 relaxation of a slab in our DFT code (64 atoms): 78 s on 16 vCPUs (Intel Xeon).", "rev-vdW-DF2 single point on a slab in our DFT code, with a search for lower electronic states, 3 runs (64 to 71 atoms): 122 to 435 s each on 16 vCPUs (AMD EPYC, Intel Xeon).", "r²SCAN+rVV10 single point on a slab in our DFT code, with a search for lower electronic states, 2 runs (64 to 71 atoms): 151 to 257 s each on 16 vCPUs (AMD EPYC, Intel Xeon).", "optB88-vdW single point on a slab in our DFT code, with a search for lower electronic states, 2 runs (64 to 71 atoms): 45 to 131 s each on 16 vCPUs (AMD EPYC, Intel Xeon).", "RPBE single point on a slab in our DFT code, with a search for lower electronic states, 2 runs (64 to 71 atoms): 29 to 143 s each on 16 vCPUs (AMD EPYC, Intel Xeon).", "searches for saddles and their ends with a learned potential, and not DFT (71 atoms): 21 s on one shared H100.", "rev-vdW-DF2 force constants of an adsorbate by finite differences in our DFT code, 2 runs (71 atoms): 407 to 994 s each on 16 vCPUs (AMD EPYC)."]}